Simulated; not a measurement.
{"material": "amorphous Hf₀.₈Al₀.₂O₁.₃₈N₀.₃₅ on monolayer WSe₂", "family": "amorphous insulators on monolayer channels", "design": {"channel": "WSe2", "host": "Hf", "guest": "Al", "share": 0.2, "nitrogen": 0.2}, "what": "one periodic stack of amorphous Hf₀.₈Al₀.₂O₁.₃₈N₀.₃₅ and monolayer WSe₂, with two interfaces", "formula": "Al9Hf37W12H8N17O66Se24", "method": "A stack is periodic, with one perfect trigonal prismatic sheet of 12 formula units between the two faces of a film of the insulator. The film was melted and quenched alone by the learned potential PET-MAD, with every mass set to 25 u, and four hydrogens on each face, which extra anions balance (two H₂O in an oxide). Restraints kept it within 21 Å, the anions apart, and each hydrogen on an anion near its face. That potential, with D3's dispersion, laid the sheet on the film and set the stack's height. Then r²SCAN+rVV10 relaxed its atoms for up to about eight steps at Γ, and r²SCAN at one other k-point lined up the sheet and the film's middle by the potentials at their atoms. The insulator's edges are medians over 6 cells of the glass alone, which PET-MAD quenched and r²SCAN relaxed. They are from PBE0 with 1/ε∞ of exact exchange, in one snapshot of PET-MAD's zero-point and 300 K vibrations. The sheet is cut from the 2H crystal, as r²SCAN+rVV10 relaxes that. Its edges are the free sheet's in HSE06, each moved as spin–orbit coupling moves r²SCAN's. The code is our DFT code, but for the crystal, the spin–orbit shifts and the glass's ε∞, which are VASP's.", "check_against_measurements": {"summary": "This method failed its check, against 20 barriers for holes by photoemission on MoS₂ and WS₂ of one or more layers. A change of insulator was 1.31 eV off (root mean square), where 0.5 was allowed and predicting no change gives 1.28. The values were 1.0 eV off, and the worst, one each of TiO₂ and ZnO, 2.5 eV. Three changes of channel on silica were 0.95 eV off, against 0.57. Six conduction edges by internal photoemission were from 0.4 eV too low to 1.4 eV too high. These figures are from before hydrogen was tethered to the anions in the melt. The channel's gap, which the barrier for electrons subtracts, is unchecked, as are the density, the permittivity and the bonds.", "properties": {}}, "caveats": ["The barriers rest on the dipoles of the film's faces, which the potential and the assumed amount of hydrogen set, and the standard errors leave that out. The potential feels no long-range field, and nothing keeps a film unpolarised. So a stack's barriers are for the film's middle, between faces whose own can differ by 2 eV. An insulator that is grown on a sheet may meet it quite differently, and its screening of the sheet's gap isn't included.", "A stack has a gap if r²SCAN gives it over 0.3 eV at its one k-point. The others are averaged in, and the mean is unsound if they are the majority.", "By our own rule, a cell is partly crystallised if its cations' strongest Bragg peak is over half a perfect crystal's. Glassy ones have 0.15 to 0.4 of it, and some lie between.", "The hybrid's gaps of these glasses can miss those of real films by about 2 eV either way. Silica's is 9.9 eV against a measured 8.9 (Afanas'ev and Stesmans, 2000).", "The quick quench leaves defects in some films, such as molecules of water, or silicon with under four anions."], "this_stack": {"electron_barrier_ev": 1.716, "hole_barrier_ev": 1.394, "r2scan_gap_at_one_k_point_ev": 1.652}, "mean_of_all_stacks": {"electron_barrier_ev": 1.366, "hole_barrier_ev": 1.744, "percent_with_a_gap": 100.0}, "partly_crystallised": false, "strongest_bragg_peak_of_the_cations": 0.271, "closest_pair_across_without_hydrogen": {"atoms": "Se–O", "angstrom": 3.01}, "hydrogens_on_no_anion": 0, "oxygens_with_two_or_more_hydrogens": 0, "quench_ps": 13.8, "structure_from_learned_potential": {"lattice_angstrom": [[11.424, 0.0, 0.0], [-5.712, 9.894, 0.0], [0.0, 0.0, 24.682]], "sites_fractional": [["W", 0.1594, 0.6448, 0.0713], ["Se", 0.8259, 0.3117, 0.0046], ["Se", 0.8269, 0.3123, 0.1395], ["W", 0.3267, 0.9788, 0.0709], ["Se", 0.9923, 0.645, 0.0044], ["Se", 0.9929, 0.6446, 0.1392], ["W", 0.1597, 0.1465, 0.0712], ["Se", 0.8274, 0.8132, 0.004], ["Se", 0.8248, 0.8102, 0.1391], ["W", 0.3234, 0.4754, 0.0696], ["Se", 0.9924, 0.1451, 0.0042], ["Se", 0.9936, 0.1461, 0.1394], ["W", 0.4926, 0.8122, 0.0706], ["Se", 0.1577, 0.4782, 0.0031], ["Se", 0.1606, 0.4789, 0.1382], ["W", 0.4918, 0.3112, 0.0712], ["Se", 0.1589, 0.9783, 0.0042], ["Se", 0.1604, 0.98, 0.1378], ["W", 0.6605, 0.6447, 0.0704], ["Se", 0.3257, 0.3101, 0.0027], ["Se", 0.3256, 0.3122, 0.1388], ["W", 0.8276, 0.9788, 0.0724], ["Se", 0.493, 0.6453, 0.0029], ["Se", 0.4901, 0.6413, 0.1351], ["W", 0.6599, 0.146, 0.0725], ["Se", 0.3261, 0.8118, 0.0036], ["Se", 0.3263, 0.8117, 0.1383], ["W", 0.8257, 0.4778, 0.0719], ["Se", 0.4941, 0.1451, 0.004], ["Se", 0.4913, 0.1446, 0.1387], ["W", 0.992, 0.8117, 0.0718], ["Se", 0.6599, 0.4775, 0.0037], ["Se", 0.6584, 0.4777, 0.1387], ["W", 0.9931, 0.3122, 0.0716], ["Se", 0.6623, 0.9805, 0.0058], ["Se", 0.6586, 0.977, 0.1392], ["Hf", 0.1757, 0.1018, 0.5409], ["O", 0.1009, 0.3691, 0.3824], ["Hf", 0.3885, 0.5756, 0.7874], ["O", 0.121, 0.922, 0.5821], ["Hf", 0.7504, 0.7882, 0.7487], ["O", 0.502, 0.1067, 0.3481], ["Hf", 0.5928, 0.4507, 0.7123], ["Al", 0.9641, 0.8147, 0.5525], ["O", 0.6509, 0.6644, 0.3165], ["N", 0.4003, 0.6382, 0.3454], ["O", 0.6139, 0.0733, 0.4382], ["O", 0.3859, 0.4694, 0.4623], ["Hf", 0.5773, 0.9101, 0.8135], ["N", 0.845, 0.2047, 0.5974], ["O", 0.0625, 0.6453, 0.4745], ["O", 0.298, 0.6179, 0.705], ["O", 0.2604, 0.5926, 0.4489], ["N", 0.9505, 0.8323, 0.7443], ["O", 0.8631, 0.8489, 0.5977], ["Hf", 0.7112, 0.9751, 0.448], ["O", 0.5428, 0.0487, 0.7838], ["O", 0.7349, 0.0756, 0.3139], ["Hf", 0.1202, 0.0087, 0.7388], ["O", 0.291, 0.4456, 0.2766], ["N", 0.167, 0.1866, 0.4687], ["O", 0.1462, 0.3608, 0.6559], ["O", 0.7599, 0.9454, 0.5209], ["O", 0.1664, 0.6291, 0.264], ["O", 0.9462, 0.7532, 0.3345], ["Hf", 0.4849, 0.2335, 0.558], ["O", 0.4982, 0.4134, 0.2733], ["N", 0.0518, 0.6043, 0.3638], ["O", 0.9102, 0.4381, 0.6803], ["O", 0.6014, 0.5479, 0.4178], ["O", 0.9156, 0.2692, 0.7466], ["O", 0.4213, 0.2511, 0.7081], ["O", 0.6489, 0.8331, 0.3897], ["Hf", 0.195, 0.622, 0.5224], ["Al", 0.5873, 0.8053, 0.5428], ["Hf", 0.9536, 0.6627, 0.7192], ["O", 0.6238, 0.9193, 0.6033], ["Hf", 0.2942, 0.2959, 0.6655], ["Hf", 0.6581, 0.255, 0.4059], ["O", 0.861, 0.6901, 0.4293], ["O", 0.1679, 0.1033, 0.6696], ["O", 0.384, 0.7586, 0.7939], ["O", 0.5452, 0.7157, 0.2461], ["Hf", 0.643, 0.1124, 0.6077], ["O", 0.3643, 0.4961, 0.8597], ["N", 0.8517, 0.6276, 0.5569], ["Hf", 0.0469, 0.9624, 0.309], ["Al", 0.786, 0.2901, 0.7175], ["N", 0.7798, 0.4172, 0.4555], ["Hf", 0.965, 0.4541, 0.4287], ["Hf", 0.0055, 0.642, 0.2853], ["O", 0.3322, 0.0728, 0.5195], ["O", 0.844, 0.2833, 0.3822], ["Hf", 0.4187, 0.948, 0.4892], ["O", 0.4352, 0.6665, 0.5838], ["O", 0.2672, 0.0865, 0.2999], ["N", 0.4114, 0.8884, 0.678], ["Hf", 0.8508, 0.0203, 0.607], ["O", 0.0823, 0.8392, 0.2534], ["Hf", 0.0908, 0.4624, 0.7218], ["O", 0.0349, 0.1425, 0.5745], ["O", 0.5257, 0.4806, 0.6294], ["Hf", 0.9314, 0.1883, 0.34], ["Hf", 0.2985, 0.2781, 0.2987], ["O", 0.6663, 0.1372, 0.6876], ["O", 0.56, 0.1023, 0.5348], ["Hf", 0.4281, 0.4775, 0.5539], ["Hf", 0.7509, 0.599, 0.3584], ["O", 0.8593, 0.9387, 0.2995], ["O", 0.5165, 0.9195, 0.2751], ["Hf", 0.7083, 0.6638, 0.6158], ["O", 0.8802, 0.0326, 0.6842], ["O", 0.7234, 0.5954, 0.7597], ["N", 0.3252, 0.2734, 0.5839], ["N", 0.1078, 0.9713, 0.3866], ["Hf", 0.6622, 0.858, 0.309], ["O", 0.2312, 0.4474, 0.5405], ["Hf", 0.3298, 0.0845, 0.3816], ["Al", 0.6409, 0.3812, 0.2777], ["O", 0.6748, 0.3192, 0.5976], ["Al", 0.4647, 0.3755, 0.4373], ["Hf", 0.4796, 0.1043, 0.7187], ["O", 0.907, 0.0673, 0.4109], ["N", 0.5399, 0.4032, 0.5118], ["N", 0.1204, 0.7681, 0.6717], ["O", 0.4376, 0.0986, 0.6282], ["O", 0.4262, 0.4675, 0.731], ["O", 0.2873, 0.9102, 0.4245], ["O", 0.015, 0.3656, 0.4892], ["O", 0.6263, 0.6644, 0.5392], ["Hf", 0.7324, 0.5525, 0.4879], ["O", 0.2812, 0.9776, 0.7529], ["Hf", 0.8582, 0.4783, 0.6038], ["O", 0.8045, 0.5314, 0.2751], ["Hf", 0.4607, 0.6599, 0.4229], ["O", 0.7829, 0.5641, 0.6613], ["N", 0.2994, 0.8128, 0.5497], ["Hf", 0.2591, 0.7826, 0.7365], ["Al", 0.0338, 0.0317, 0.4384], ["Al", 0.5927, 0.0949, 0.2929], ["O", 0.628, 0.2337, 0.2543], ["O", 0.3502, 0.2958, 0.3745], ["O", 0.0036, 0.3551, 0.2869], ["O", 0.6571, 0.3216, 0.7379], ["Hf", 0.2686, 0.897, 0.6179], ["O", 0.182, 0.4099, 0.779], ["O", 0.5808, 0.9393, 0.891], ["Hf", 0.1966, 0.5314, 0.3236], ["N", 0.6399, 0.7397, 0.6789], ["O", 0.0672, 0.1333, 0.7725], ["O", 0.0892, 0.1664, 0.3076], ["O", 0.657, 0.3922, 0.3507], ["O", 0.7676, 0.9749, 0.7808], ["Al", 0.9109, 0.1104, 0.7481], ["Hf", 0.1785, 0.3651, 0.4571], ["N", 0.5922, 0.7204, 0.8077], ["N", 0.5109, 0.8208, 0.4789], ["N", 0.0761, 0.6105, 0.761], ["Hf", 0.0633, 0.7691, 0.4115], ["Hf", 0.0455, 0.327, 0.5839], ["O", 0.4721, 0.2202, 0.4343], ["Al", 0.475, 0.5675, 0.2902], ["Hf", 0.4677, 0.7486, 0.6577], ["O", 0.0449, 0.5113, 0.5799], ["O", 0.0077, 0.9167, 0.4929], ["H", 0.4878, 0.7342, 0.2235], ["H", 0.1484, 0.8768, 0.2246], ["H", 0.0091, 0.3473, 0.2482], ["H", 0.4213, 0.8543, 0.2739], ["H", 0.4224, 0.5368, 0.8904], ["H", 0.15, 0.3145, 0.7881], ["H", 0.6242, 0.6875, 0.8398], ["H", 0.5624, 0.0056, 0.9065]]}, "structure_after_r2scan": {"lattice_angstrom": [[11.424, 0.0, 0.0], [-5.712, 9.894, 0.0], [0.0, 0.0, 24.682]], "sites_fractional": [["W", 0.1857, 0.5848, 0.0724], ["Se", 0.8528, 0.2517, 0.0047], ["Se", 0.852, 0.2512, 0.1406], ["W", 0.3543, 0.9176, 0.0709], ["Se", 0.0186, 0.584, 0.0048], ["Se", 0.0184, 0.585, 0.1403], ["W", 0.1865, 0.086, 0.0717], ["Se", 0.8528, 0.7522, 0.0043], ["Se", 0.852, 0.7505, 0.1402], ["W", 0.3515, 0.4171, 0.0718], ["Se", 0.0186, 0.085, 0.0047], ["Se", 0.0201, 0.0847, 0.1403], ["W", 0.5195, 0.7514, 0.072], ["Se", 0.1846, 0.4178, 0.0045], ["Se", 0.1861, 0.4184, 0.1401], ["W", 0.5186, 0.2517, 0.0723], ["Se", 0.1855, 0.9179, 0.0041], ["Se", 0.1891, 0.9192, 0.1375], ["W", 0.6865, 0.5849, 0.0717], ["Se", 0.3525, 0.2516, 0.004], ["Se", 0.3517, 0.2515, 0.1402], ["W", 0.853, 0.9178, 0.0727], ["Se", 0.5189, 0.5845, 0.0041], ["Se", 0.519, 0.583, 0.1386], ["W", 0.6866, 0.0849, 0.0723], ["Se", 0.3527, 0.7497, 0.0038], ["Se", 0.3526, 0.752, 0.1395], ["W", 0.8519, 0.4176, 0.0727], ["Se", 0.5207, 0.0864, 0.0045], ["Se", 0.5185, 0.0839, 0.1394], ["W", 0.0183, 0.7509, 0.072], ["Se", 0.6861, 0.4176, 0.0045], ["Se", 0.6848, 0.4185, 0.1398], ["W", 0.0188, 0.2515, 0.0726], ["Se", 0.6873, 0.918, 0.0048], ["Se", 0.6863, 0.9184, 0.1401], ["Hf", 0.168, 0.1178, 0.542], ["O", 0.0898, 0.3833, 0.3827], ["Hf", 0.387, 0.5976, 0.7861], ["O", 0.1109, 0.9362, 0.5816], ["Hf", 0.7488, 0.8128, 0.7468], ["O", 0.4897, 0.1183, 0.348], ["Hf", 0.5896, 0.4705, 0.7127], ["Al", 0.9549, 0.8292, 0.5517], ["O", 0.6411, 0.6773, 0.3143], ["N", 0.3939, 0.6515, 0.3447], ["O", 0.6041, 0.0871, 0.438], ["O", 0.3757, 0.4822, 0.462], ["Hf", 0.5766, 0.9307, 0.8153], ["N", 0.8389, 0.221, 0.599], ["O", 0.0534, 0.6595, 0.4741], ["O", 0.2931, 0.6375, 0.7045], ["O", 0.2515, 0.6072, 0.4476], ["N", 0.9465, 0.8517, 0.743], ["O", 0.8545, 0.8635, 0.5971], ["Hf", 0.7007, 0.9885, 0.4473], ["O", 0.5398, 0.0663, 0.7848], ["O", 0.7218, 0.087, 0.3138], ["Hf", 0.1174, 0.0267, 0.7363], ["O", 0.2794, 0.4577, 0.2776], ["N", 0.1587, 0.2004, 0.4691], ["O", 0.1427, 0.3786, 0.656], ["O", 0.7531, 0.9609, 0.5199], ["O", 0.1623, 0.6496, 0.2658], ["O", 0.9357, 0.7661, 0.334], ["Hf", 0.4795, 0.2514, 0.558], ["O", 0.4866, 0.4246, 0.272], ["N", 0.0413, 0.6182, 0.3643], ["O", 0.9075, 0.4569, 0.68], ["O", 0.5899, 0.5632, 0.4163], ["O", 0.9129, 0.2874, 0.7458], ["O", 0.4177, 0.2701, 0.7097], ["O", 0.6379, 0.8463, 0.3888], ["Hf", 0.1877, 0.6379, 0.522], ["Al", 0.5813, 0.8206, 0.5423], ["Hf", 0.9473, 0.6804, 0.719], ["O", 0.6182, 0.9354, 0.6029], ["Hf", 0.2931, 0.3164, 0.6654], ["Hf", 0.6484, 0.2685, 0.4056], ["O", 0.8493, 0.7037, 0.4281], ["O", 0.1688, 0.1218, 0.6668], ["O", 0.3842, 0.7801, 0.7931], ["O", 0.5292, 0.7224, 0.2432], ["Hf", 0.635, 0.1275, 0.6081], ["O", 0.3637, 0.5134, 0.8579], ["N", 0.8446, 0.6416, 0.5562], ["Hf", 0.0344, 0.9747, 0.3085], ["Al", 0.7832, 0.3085, 0.7168], ["N", 0.7697, 0.431, 0.4546], ["Hf", 0.9556, 0.4671, 0.4289], ["Hf", 0.9958, 0.6545, 0.2862], ["O", 0.3243, 0.0864, 0.522], ["O", 0.8333, 0.2971, 0.3816], ["Hf", 0.4107, 0.9648, 0.4898], ["O", 0.4313, 0.6814, 0.5838], ["O", 0.2561, 0.0996, 0.2996], ["N", 0.4092, 0.9109, 0.6781], ["Hf", 0.8431, 0.0345, 0.6073], ["O", 0.0757, 0.853, 0.2542], ["Hf", 0.0872, 0.4817, 0.7217], ["O", 0.0258, 0.1576, 0.5746], ["O", 0.5183, 0.4948, 0.6295], ["Hf", 0.919, 0.2, 0.3393], ["Hf", 0.2866, 0.29, 0.299], ["O", 0.6623, 0.1554, 0.6878], ["O", 0.5536, 0.118, 0.5347], ["Hf", 0.4194, 0.4938, 0.5522], ["Hf", 0.74, 0.6119, 0.3573], ["O", 0.8463, 0.9515, 0.3], ["O", 0.5031, 0.9299, 0.2741], ["Hf", 0.6995, 0.6781, 0.6154], ["O", 0.8741, 0.043, 0.6852], ["O", 0.724, 0.6183, 0.7581], ["N", 0.3196, 0.2926, 0.5827], ["N", 0.0966, 0.9856, 0.3858], ["Hf", 0.6474, 0.867, 0.3079], ["O", 0.2233, 0.4645, 0.5396], ["Hf", 0.3189, 0.0984, 0.3816], ["Al", 0.6289, 0.3921, 0.2776], ["O", 0.6693, 0.3352, 0.5966], ["Al", 0.4556, 0.3897, 0.4369], ["Hf", 0.4775, 0.1249, 0.7198], ["O", 0.898, 0.0828, 0.4105], ["N", 0.5321, 0.4193, 0.5106], ["N", 0.1179, 0.7912, 0.6722], ["O", 0.4342, 0.1202, 0.6289], ["O", 0.421, 0.4859, 0.7301], ["O", 0.2764, 0.9253, 0.4253], ["O", 0.0055, 0.3789, 0.4894], ["O", 0.6208, 0.6799, 0.5381], ["Hf", 0.7245, 0.5685, 0.4875], ["O", 0.2782, 0.9974, 0.753], ["Hf", 0.8517, 0.4935, 0.6035], ["O", 0.7943, 0.542, 0.2755], ["Hf", 0.4529, 0.6734, 0.4224], ["O", 0.7774, 0.5808, 0.6603], ["N", 0.2934, 0.8287, 0.5507], ["Hf", 0.2558, 0.8037, 0.7364], ["Al", 0.0242, 0.0462, 0.4384], ["Al", 0.5796, 0.1051, 0.2926], ["O", 0.6138, 0.2436, 0.2537], ["O", 0.3406, 0.3091, 0.3745], ["O", 0.994, 0.3715, 0.2872], ["O", 0.656, 0.3422, 0.7374], ["Hf", 0.2635, 0.9193, 0.6175], ["O", 0.1784, 0.4338, 0.7807], ["O", 0.588, 0.9631, 0.893], ["Hf", 0.1889, 0.5476, 0.3249], ["N", 0.6332, 0.7567, 0.678], ["O", 0.0664, 0.152, 0.7701], ["O", 0.0772, 0.1796, 0.3069], ["O", 0.643, 0.4038, 0.3505], ["O", 0.7659, 0.9963, 0.7817], ["Al", 0.9087, 0.1291, 0.7477], ["Hf", 0.1686, 0.3782, 0.4568], ["N", 0.5901, 0.7402, 0.8063], ["N", 0.502, 0.8348, 0.4789], ["N", 0.0724, 0.6309, 0.7605], ["Hf", 0.0526, 0.784, 0.4123], ["Hf", 0.0389, 0.3426, 0.5844], ["O", 0.4619, 0.2332, 0.4348], ["Al", 0.4639, 0.5781, 0.2891], ["Hf", 0.4622, 0.7688, 0.657], ["O", 0.0387, 0.5275, 0.5795], ["O", 0.9991, 0.9289, 0.4916], ["H", 0.4683, 0.7405, 0.2225], ["H", 0.1538, 0.8933, 0.2307], ["H", 0.0029, 0.3629, 0.2488], ["H", 0.4077, 0.865, 0.2718], ["H", 0.4278, 0.5521, 0.8869], ["H", 0.1496, 0.3404, 0.7909], ["H", 0.6267, 0.7084, 0.8372], ["H", 0.5686, 0.0262, 0.911]]}, "definitions": "The barrier for holes is the channel's valence edge less the insulator's, and that for electrons is the insulator's conduction edge less the channel's. By our own rule, the glass's valence edge passes over one filled level for every 20 anions, which in oxides usually puts it 0.2 to 0.7 eV under the highest, and with nitrogen can put it further. Its conduction edge passes over up to as many empty levels that are spread over fewer than ten atoms.", "run_times": ["r²SCAN and HSE06 on the channel in our DFT code, 2 runs (3 to 12 atoms): 24 to 45 s each on 16 vCPUs (AMD EPYC, Intel Xeon).", "melt, quench and vibrations of the glass with PET-MAD, 6 runs (109 atoms): 2,021 to 3,197 s each on 4 vCPUs (AMD EPYC).", "r²SCAN relaxation of the glass in our DFT code, 6 runs (109 atoms): 165 to 440 s each on 16 vCPUs (AMD EPYC).", "levels of the glass in our DFT code, once with HSE06 and twice with dielectric-dependent PBE0, 6 runs (109 atoms): 573 to 859 s each on 16 vCPUs (AMD EPYC, Intel Xeon).", "melt and quench of the film with PET-MAD, 16 runs (137 atoms): 1,731 to 6,063 s each on 4 vCPUs (AMD EPYC).", "relaxation of the sheet on the film with PET-MAD and D3, 16 runs (173 atoms): 442 to 648 s each on 4 vCPUs (AMD EPYC).", "r²SCAN+rVV10 relaxation of the stack in our DFT code, 16 runs (173 atoms): 139 to 261 s each on 16 vCPUs (AMD EPYC, Intel Xeon)."]}